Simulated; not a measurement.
{"formula": "RhNb3S6", "space_group": "P6_322", "property": "optical response and colour of a metal", "method": {"name": "r²SCAN", "program": "dft", "known_error": "In our tests on 21 metals, its reflectance near 633 nm missed the measured one by 4 percentage points in the median, but by 19 to 28 in copper, TiN and AuAl₂, and in an earlier test by 38 in VN."}, "notes": ["The spectrum is that of independent particles, without local fields or spin–orbit coupling. The free electrons' damping isn't calculated, but taken as 0.1 eV. The transitions between bands are smeared by 0.1 eV, and their lifetimes, which would smooth peaks and dips, are left out.", "A reflectance is a flat surface's at normal incidence, and the colour is that of its mirror reflection in daylight. They and ε are means over polarisations. The film is free-standing and has that mean ε, and the sunlight is AM1.5G. The sphere is far smaller than the wavelength, and a value for a range is a mean over photon energy."], "caution": "Some of these results are doubtful; see the notes after them.", "values": {"unscreened_plasma_energy_of_free_electrons_eV": null, "polarisation_of_plasmon_and_onset": "none, as they are those of the mean ε", "lowest_plasmon_eV": null, "interband_onset_eV": null, "reflectance_percent": {"450 nm": 37, "550 nm": 37, "633 nm": 35, "650 nm": 36}, "permittivity_at_633_nm": {"ε1": 6.9, "ε2": 9.8}, "interband_ε2": {"0.5 eV": 20, "0.75 eV": 13, "1 eV": 21, "1.25 eV": 15, "1.5 eV": 13, "2 eV": 9.5, "3 eV": 11, "5 eV": 10}, "colour_CIELAB": {"L*": 67, "a*": -1, "b*": 0, "C*": 1}, "sunlight_absorbed_by_an_opaque_piece_percent": 59, "daylight_through_a_10_nm_film_percent": 39, "width_of_hyperbolic_range_eV": 0.0, "absorption_of_a_small_sphere_in_water_um2_per_um3": {"400 to 700 nm": 11, "700 to 1350 nm": 6.2}, "mean_interband_ε2_from_800_to_2500_nm": 16}, "structure": {"cell": {"a": 5.79, "c": 12.027}, "sites": [["Rh", "2c", "1/3", "2/3", 0.25], ["Nb", "2a", 0, 0, 0], ["Nb", "4f", "1/3", "2/3", 0.5041], ["S", "12i", -0.0008, 0.3318, 0.6302]], "relaxed_in": "r²SCAN", "starting_structure": "a guess, made by putting other elements into another crystal's structure, and relaxing or resizing it with learned potentials"}, "ground_state": {"method": "r²SCAN", "program": "dft", "energy_above_hull_meV_per_atom": 0, "magnetic_order": "none"}, "notes_on_the_results": {"notes": ["In this method it is a semimetal, whose few free carriers depend on how the Fermi level is smeared. Their plasma energy comes out about 1.4 eV (1.3 across c and 1.5 along c), which is too rough to count as a value, and the plasmon gets none either.", "Up to 8 eV, the mean ε₂ of the transitions between bands has local peaks of 21 at 1.0 eV, 11 at 3.5 eV and 11 at 5.4 eV. It is already over 1 at 0.3 eV, the lowest energy that is looked at, so no onset is given.", "At 633 nm, by axis, ε is 7.1 + 12i across c and 6.4 + 4.6i along c. Depending on the polarisation, it reflects 40% across c and 25% along c, a contrast of 15 points.", "Between 0.5 and 5 eV, a small sphere of it in water absorbs with its most prominent peak at 4.52 eV, where its cross-section for each volume is 34 μm² per μm³ and ε is 2.8 + 8.4i for the polarisation that absorbs most. The sphere's plasmon needs ε₁ near −3.5 and a small ε₂.", "From 0.3 eV, the lowest energy that is looked at, to 0.68 eV, ε₁ is negative for one polarisation and positive for another, and that is the widest of several such stretches. But to count as hyperbolic it has to be larger in size than ε₂ in both, and no such range is 0.05 eV wide. Within that stretch it comes nearest at 0.54 eV, where ε is 11 + 16i across c and −15 + 22i along c."]}, "run_times": {"this_property": ["r²SCAN single point with independent-particle optics (20 atoms, 256 k-points, 235 bands, k·p interpolation between the k-points): 3.9 min on 4 vCPUs (AMD EPYC)."]}}